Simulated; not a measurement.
{"formula": "Nd5Ge3C", "space_group": "P6_3/mcm", "property": "optical response and colour of a metal", "method": {"name": "r²SCAN", "program": "our DFT code", "known_error": "In our tests on 21 metals, its reflectance near 633 nm missed the measured one by 4 percentage points in the median, but by 19 to 28 in copper, TiN and AuAl₂, and in an earlier test by 38 in VN."}, "notes": ["The spectrum is that of independent particles, without local fields or spin–orbit coupling. The free electrons' damping isn't calculated, but taken as 0.1 eV. The transitions between bands are smeared by 0.1 eV, and their lifetimes, which would smooth peaks and dips, are left out.", "A reflectance is a flat surface's at normal incidence, and the colour is that of its mirror reflection in daylight. They and ε are means over polarisations. The film is free-standing and has that mean ε, and the sunlight is AM1.5G. The sphere is far smaller than the wavelength, and a value for a range is a mean over photon energy. The dip is the lowest clear local minimum from 390 to 750 nm, and its place is only rough.", "The 4f electrons of Nd are held in the core, so every transition from or to them is missing.", "The lowest plasmon is taken as the first energy at which ε₁ rises through zero with an ε₂ under 2, or under 5 if that zero is sharp. The strongest peak of energy loss can lie far higher. Over 8 eV ε₁ often grazes zero, so the plasmon can be many eV wide, and another zero could have counted. Its energy hasn't been tested against measurement.", "The remaining notes are on the crystal's structure and ground state.", "Nd is calculated as trivalent, with its 4f electrons held in the core, so their moment and levels are left out. Its PAW file is pslibrary's, regenerated with an added f projector that was set by agreement with VASP."], "values": {"unscreened_plasma_energy_of_free_electrons_eV": 1.63, "least_unscreened_plasma_energy_over_polarisations_eV": 0.98, "polarisation_of_plasmon_and_onset": "along c", "lowest_plasmon_eV": 14.01, "interband_onset_eV": null, "reflectance_percent": {"450 nm": 40, "550 nm": 45, "633 nm": 44, "650 nm": 44}, "permittivity_at_633_nm": {"ε1": 6.7, "ε2": 15}, "dip_in_reflectance": {"wavelength_nm": 400, "reflectance_percent": 37}, "interband_ε2": {"0.5 eV": 31, "0.75 eV": 26, "1 eV": 27, "1.25 eV": 17, "1.5 eV": 17, "2 eV": 15, "3 eV": 10, "5 eV": 11}, "colour_CIELAB": {"L*": 72, "a*": -1, "b*": 4, "C*": 4}, "sunlight_absorbed_by_an_opaque_piece_percent": 54, "daylight_through_a_10_nm_film_percent": 30, "width_of_hyperbolic_range_eV": 0.0, "absorption_of_a_small_sphere_in_water_um2_per_um3": {"400 to 700 nm": 15, "700 to 1350 nm": 6.5}, "mean_interband_ε2_from_800_to_2500_nm": 22}, "structure": {"cell": {"a": 8.811, "c": 6.826}, "sites": [["Nd", "4d", "1/3", "2/3", 0], ["Nd", "6g", 0.2217, 0, 0.25], ["Ge", "6g", 0.5878, 0, 0.25], ["C", "2b", 0, 0, 0]], "relaxed_in": "r²SCAN", "starting_structure": "a calculated one from the Materials Project"}, "ground_state": {"method": "r²SCAN", "program": "our DFT code", "energy_above_hull_meV_per_atom": 86, "magnetic_order_without_4f_moments": "none"}, "notes_on_the_results": {"notes": ["The free electrons' plasma energy is 1.63 eV (1.0 across c and 2.5 along c). The plasmon is given for light polarised along c, where the crystal conducts best. That polarisation's ε₁ first rises through zero at 0.64 eV, but with an ε₂ of 20 that is too damped to count as a plasmon. The lowest zero that is sharp, or has little loss, is the plasmon at 14.01 eV.", "For light polarised along c, the ε₂ of the transitions between bands is already over 1 at 0.3 eV, the lowest energy that is looked at, so no onset is given. A clear window, in which it stays under 1 just above the plasmon, is looked for only where the plasmon lies under 5 eV.", "The absorption of a small sphere of it in water has no strong, clear peak between 0.5 and 5 eV, but rises to 49 μm² per μm³ by 5 eV. The sphere's plasmon needs ε₁ near −3.5 and a small ε₂.", "From 4.28 eV to 4.87 eV, ε₁ is negative for one polarisation and positive for another, and that is the widest of several such stretches. But to count as hyperbolic it has to be larger in size than ε₂ in both, and no such range is 0.05 eV wide. Within that stretch it comes nearest at 4.71 eV, where ε is 1.5 + 12i across c and −1.3 + 10i along c."]}, "run_times": {"this_property": ["Our DFT code, r²SCAN single point with independent-particle optics (18 atoms, 175 k-points, 279 bands, k·p interpolation between the k-points): 3.2 min on 4 vCPUs (AMD EPYC)."]}}